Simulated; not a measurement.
{"formula": "Y3ZrIn4", "space_group": "P4/mmm", "property": "magnetic ground state among collinear orders", "method": {"name": "r²SCAN", "program": "dft", "known_error": "On metals with no moment on V to Ni or in an f shell in our tests, it told rightly whether a magnet has a net moment or is an antiferromagnet in 4 of 7, gave moments to 7 of 18 that have no magnetic order, and made weak magnets' moments several times too large. Its competing phases and elements may have used any of our builds. Put on one zero, their energies agreed within 0.13 meV per atom in nine of ten, but about one magnetic run in fifty ended in another state."}, "notes": ["The moments are spins alone, and a site's is that within a sphere whose radius is about 0.4 of its atom's shortest bond.", "A label such as Y1 counts that element's sites, in the structure's order.", "r²SCAN can give a metal moments that are too large, or that the real one lacks, and can choose the wrong order."], "caution": "Some of these results are doubtful; see the notes after them.", "values": {"magnetic_order": "ferromagnetic", "kind_of_order_is_decided_in_this_method": false, "net_moment_μB_per_formula_unit": 0.77, "magnetisation_T": 0.044, "site_moments_μB": {"Y1": -0.05, "Y2": 0.04, "Zr": 0.49}, "spin_polarisation_at_fermi_level_percent": -14, "list_of_orders": [{"order": "parallel spins", "energy_meV_per_magnetic_atom": 0}, {"order": "spins opposed in none of the Zr–Zr pairs at 3.79 Å and all at 14.15 Å", "energy_meV_per_magnetic_atom": 1.5}, {"order": "spins opposed in 1/4 of the Zr–Zr pairs at 3.79 Å and none at 14.15 Å (0.4 μB on Zr)", "energy_meV_per_magnetic_atom": 33}, {"order": "spins opposed in all of the Zr–Zr pairs at 3.79 Å and none at 14.15 Å (0.4 μB on Zr)", "energy_meV_per_magnetic_atom": 35}]}, "structure": {"cell": {"a": 3.8, "c": 14.063}, "sites": [["Y", "1a", 0, 0, 0], ["Y", "2g", 0, 0, 0.2612], ["Zr", "1b", 0, 0, 0.5], ["In", "2h", 0.5, 0.5, 0.1305], ["In", "2h", 0.5, 0.5, 0.3899]], "relaxed_in": "r²SCAN", "starting_structure": "a calculated one from the Alexandria database"}, "ground_state": {"method": "r²SCAN", "program": "dft", "energy_above_hull_meV_per_atom": 59}, "notes_on_the_results": {"notes": ["By their coarse meshes of k-points, the list's energies can be several meV off.", "The polarisation is averaged over about 0.1 eV, and is negative since it favours the minority spin.", "In a separate calculation of its elastic constants at 0 K, a strain lowered the structure's energy, so it came out mechanically unstable. These values are for it undistorted.", "The magnetic order is undecided, since the lowest states are too close to rank with confidence. One of them has opposed spins and no net moment, and the values are for another.", "This is the lowest state found from eight collinear starts. The list's distances and energies, per Zr, are from rougher runs with fewer k-points, on the structure relaxed from parallel spins. With the two compared states relaxed and with the full k-points, the best other state lies 2.1 meV per Zr higher. The list leaves out further states, from +36 up."]}}